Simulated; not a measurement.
{"formula": "CsCuBeS2", "space_group": "Cmme", "property": "effective masses", "method": {"name": "r²SCAN without spin–orbit coupling or phonons, as the bare bands' conductivity masses, averaged over each edge's carriers at 300 K", "program": "The DFT code and BoltzTraP2 26.3.1", "known_error": "In our tests against HSE06 with spin–orbit coupling, r²SCAN's mean masses were 8% off for the electrons of 12 semiconductors and 13% off for the holes of nine, which were mostly too light."}, "notes": ["A carrier's mass is the harmonic mean over directions.", "The distance to the next band is the least at one k-point, among the states within 0.1 eV of the edge.", "Values are capped at 50 mₑ. A heavier mass is only rough, and the interpolation's noise can make it far too light.", "Coordinates of k are in the reciprocal axes of the conventional cell.", "The remaining notes are on the crystal's structure and ground state.", "r²SCAN puts Cu's and Ag's filled d levels too high, so such a compound's gap is typically 0.6 to 1.1 eV too narrow, and can close."], "values": {"electron_mass_mₑ": 0.56, "electron_masses_by_direction_mₑ": {"along c": 0.56, "along b": 0.56, "along a": 0.57}, "electron_density_of_states_mass_mₑ": 0.54, "effective_density_of_conduction_states_at_300_K_per_cm3": 1e+19, "conduction_bottom_at": "zone-boundary point k = (0, 1, 0)", "distance_to_the_next_conduction_band_eV": 0.16, "hole_mass_mₑ": 0.76, "hole_masses_by_direction_mₑ": {"along a": 0.31, "along c": 1.4, "along b": "over 50"}, "hole_density_of_states_mass_mₑ": 2.2, "effective_density_of_valence_states_at_300_K_per_cm3": 7.9e+19, "valence_top_at": "Γ", "distance_to_the_next_valence_band_eV": 1.02}, "structure": {"cell": {"a": 5.564, "b": 13.441, "c": 6.01}, "sites": [["Cs", "4g", 0, 0.25, 0.2377], ["Cu", "4c", 0, 0, 0], ["Be", "4b", 0.25, 0, 0.5], ["S", "8m", 0, 0.0854, 0.6948]], "relaxed_in": "r²SCAN", "starting_structure": "a calculated one, made by putting other elements into a structure from the Materials Project or the Crystallography Open Database and relaxing it with the learned potential PET-OMat"}, "ground_state": {"method": "r²SCAN", "program": "dft", "energy_above_hull_meV_per_atom": 17, "magnetic_order": "none"}, "notes_on_the_results": {"notes": ["Holes, whose edge lies at Γ: 0.31 mₑ along a, 1.37 along c and 67 along b, with a harmonic mean of 0.76. Their density-of-states mass, with all bands and valleys, is 2.15 mₑ. At the edge's own wavevector, the next band lies 1.26 eV lower. Among the states within 0.1 eV of the edge, that vertical distance falls to about 1.02 eV."]}, "run_times": {"this_property": ["r²SCAN single point with band energies (10 atoms, 48 k-points, bands at 50 k-points): 25 s on 4 vCPUs (Intel Xeon).", "r²SCAN single point with band energies, 5 runs (10 atoms, 48 k-points): from 6 s (bands at 252 k-points) to 17 s (bands at 249 k-points) on 16 vCPUs, summing to 57 s.", "BoltzTraP2, band interpolation and Boltzmann transport (10 atoms, 3 bands, 699 irreducible k-points): 28 s on 4 vCPUs (AMD EPYC).", "Together these used 19 vCPU-minutes."]}}